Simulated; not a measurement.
{"formula": "BiMn2O5", "space_group": "Pbam", "property": "relaxed structure and ground state", "method": {"name": "LAK", "program": "VASP 6.6.1", "in_general": "The crystal is relaxed with density functional theory in VASP, a plane-wave PAW code, using LAK, a meta-GGA functional, with spin. DFT starts from a learned potential's guess (PET-MAD or PET-OMat) where that lies near the starting structure, and from the starting structure too where the guess goes far. A few collinear magnetic orders are tried wherever a moment survives, and the relaxation keeps the starting symmetry unless such an order lowers it. All this is at 0 K, for perfectly ordered crystals, without zero-point energy, spin–orbit coupling, a Hubbard U or long-range dispersion forces. VASP gives the energies, forces and stresses, and our own optimiser moves the atoms and the cell, with the stress corrected for the finite cutoff.", "caveats": ["Spin–orbit coupling, which is left out, may narrow this gap. In our tests on 266 insulators with bismuth, pooled over methods from PBE and r²SCAN to hybrids and G₀W₀, it took 0.45 eV off the gap in the median, and up to 1.7."]}, "caution": "Some of these results are doubtful; see the notes after them.", "values": {"volume_Å3_per_atom": 12.06, "density_g_per_cm3": 6.87, "formation_energy_eV_per_atom": -1.902, "band_gap_eV": 1.76, "least_direct_gap_eV": 1.76, "magnetic_order": "antiferromagnetic", "net_spin_moment_μB_per_formula_unit": 0.0, "largest_atomic_spin_moment_μB": 3.26}, "structure": {"cell": {"a": 7.702, "b": 8.616, "c": 5.814}, "sites": [["Bi", "4g", 0.1635, 0.3354, 0], ["Mn", "4e", 0, 0, 0.2606], ["Mn", "4h", 0.0946, 0.6487, 0.5], ["O", "4f", 0, 0.5, 0.2875], ["O", "4g", 0.1517, 0.0553, 0], ["O", "4h", 0.1438, 0.0728, 0.5], ["O", "8i", 0.1118, 0.8004, 0.2547]], "relaxed_in": "LAK", "starting_structure": "a measured one from the Crystallography Open Database", "before_relaxation": {"space_group": "Pbam", "cell": {"a": 7.54, "b": 8.534, "c": 5.766}, "sites": [["Bi", "4g", 0.1597, 0.3357, 0], ["Mn", "4e", 0, 0, 0.262], ["Mn", "4h", 0.093, 0.646, 0.5], ["O", "4f", 0, 0.5, 0.281], ["O", "4g", 0.147, 0.075, 0], ["O", "4h", 0.147, 0.082, 0.5], ["O", "8i", 0.114, 0.824, 0.25]]}}, "measured": ["Measured at an unlisted temperature: a = 7.540 Å, b = 8.534 Å and c = 5.766 Å (Niizeki and Wachi, Zeitschrift für Kristallographie 127, 173, 1968; COD 9008146). The relaxed volume is 4.0% larger. In the measured cell, the relaxed fractional coordinates put every atom within 0.21 Å of its measured place."], "notes_on_the_results": {"notes": ["Relaxed BiMn₂O₅: space group Pbam, 32 atoms in the primitive cell, 12.06 Å³ per atom, 6.87 g/cm³", "Neighbours: Bi has 8 O (6 at 2.30 to 2.53 and 2 at 2.84 Å). Mn1 has 6 O (2 at 1.89, 2 at 1.92 and 2 at 1.97 Å) [MnO₆ octahedron, angles 80 to 98°]. Mn2 has 5 O (2 at 1.92, 2 at 1.94 and 1 at 2.12 Å) [MnO₅ square pyramid]. O1 and O2 have 2 Mn at 1.92 to 1.97 Å (100° apart) and 2 Bi at 2.37 to 2.53 Å. O3 has 3 Mn (2 at 1.89 and 1 at 2.12 Å, the nearest two 95° apart). O4 has 2 Mn at 1.92 and 1.94 Å (124° apart) and 2 Bi at 2.30 and 2.84 Å. The shortest Mn–Mn distance is 2.78 Å, Bi–Mn 3.32 Å and Bi–Bi 3.79 Å.", "DFT ends in this structure both from the starting structure and from a learned potential's guess.", "Formation energy: −1.902 eV per atom, from rhombohedral Bi (space group R-3m), antiferromagnetic δ-Mn (space group Im-3m, not its usual form) and O₂ molecules.", "Magnetism: antiferromagnetic, with no net moment. Spins are parallel out to 2.78 Å, and opposed in all of the Mn2–Mn2 pairs at 2.95 Å and in none of the Mn1–Mn1 pairs at 3.03 Å. The moments within atomic spheres, whose radii are about 0.4 of each atom's shortest bond and so grow with it, are Mn1 ±2.57; Mn2 ±3.26 and ±3.24; O3 ±0.05 and 0.00 μB.", "This is the lowest state found from 25 collinear starts. On the structure relaxed from parallel spins, rougher runs with fewer k-points give the states these energies in meV per Mn, by the share of pairs that are opposed: this order (none of Mn1–Mn1 at 2.79 Å, all of Mn2–Mn2 at 2.96 Å, half of Mn1–Mn2 at 3.65 Å, all of Mn2–Mn2 at 4.22 Å, all of Mn1–Mn1 at 5.78 Å and none at 5.83 Å), −8.6; none of Mn1–Mn1 at 2.79 Å, all of Mn2–Mn2 at 2.96 Å, half of Mn1–Mn2 at 3.65 Å, none of Mn2–Mn2 at 4.22 Å, all of Mn1–Mn1 at 5.78 Å and none at 5.83 Å, −8.1; none of Mn1–Mn1 at 2.79 Å, all of Mn2–Mn2 at 2.96 Å, half of Mn1–Mn2 at 3.65 Å, all of Mn2–Mn2 at 4.22 Å, none of Mn1–Mn1 at 5.78 Å and none at 5.83 Å, −7.5; all of Mn1–Mn1 at 2.79 Å, all of Mn2–Mn2 at 2.96 Å, half of Mn1–Mn2 at 3.65 Å, none of Mn2–Mn2 at 4.22 Å, none of Mn1–Mn1 at 5.78 Å and none at 5.83 Å, −3.7; parallel, 0. With each relaxed and with the full k-points, this state lies 10.9 meV per Mn below parallel spins. In the rougher runs, another order has nearly this one's energy, and a gap in LAK that is about 0.3 eV narrower. The list leaves out further states, from −7.0 up.", "This order shifts atoms by up to 0.01 Å, which is averaged out in the structure above.", "Band gap (LAK): 1.76 eV, direct, at the zone-boundary point k = (0.5, 0, 0.5). Spin–orbit coupling, which is left out, may narrow this gap. In our tests on 266 insulators with bismuth, pooled over methods from PBE and r²SCAN to hybrids and G₀W₀, it took 0.45 eV off the gap in the median, and up to 1.7. Here k is in the reciprocal axes of the conventional cell."]}, "run_times": {"this_calculation": ["The learned potential PET-OMat, first guess at the structure, which DFT may not use (32 atoms): 13 s on 4 vCPUs (AMD EPYC).", "VASP, LAK single point, 6 runs (32 atoms, spin-polarised, light settings): from 28 min (16 k-points) to 33 min (24 k-points) on 4 vCPUs (AMD EPYC), summing to 3.0 h.", "VASP, LAK single point, 32 runs (spin-polarised): from 7.0 min (32 atoms, 24 k-points, light settings) to 2.2 h (64 atoms, 18 k-points, light settings) on 16 vCPUs, summing to 14 h.", "The learned potential PET-OMat, finite-difference Hessian to precondition DFT's relaxation, 8 runs (32 atoms): 11 to 17 s each on 4 vCPUs (AMD EPYC), summing to 1.9 min.", "VASP, LAK relaxation, 8 runs (32 atoms, spin-polarised): from 31 min (24 k-points, 4 steps) to 63 min (16 k-points, 9 steps) on 16 vCPUs, summing to 5.7 h.", "VASP, LAK single point with band energies (32 atoms, 48 k-points, bands at 79 k-points, spin-polarised): 45 min on 32 vCPUs (Intel Xeon).", "Together these used 343 vCPU-hours."]}}